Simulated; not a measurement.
{"formula": "KTlAg2Cl6", "space_group": "R3", "property": "spin–orbit splittings at the band edges", "method": {"name": "r²SCAN with spin–orbit coupling", "program": "dft", "known_error": "In our tests on 11 semiconductors with no atom heavier than tellurium, r²SCAN's split-off energies were typically 5% under the measured ones (in Carrier and Wei, arXiv:cond-mat/0403409), while its gaps are usually too narrow, and its spin splittings have had only one test against measurement (Sakano et al., arXiv:1205.3005)."}, "notes": ["The bands, and so the gap, were made self-consistent with spin–orbit coupling, with no atom moved.", "Coordinates of k are in the reciprocal axes of the conventional cell.", "The remaining notes are on the crystal's structure and ground state.", "r²SCAN+rVV10 puts Cu's and Ag's filled d levels too high, so such a compound's gap is typically 1 to 2 eV too narrow, and can close."], "values": {"r²SCAN_gap_without_the_coupling_eV": 0.99, "r²SCAN_gap_with_the_coupling_eV": 0.98, "valence_top_at": "near k = (0, 0, 0.13)", "conduction_bottom_at": "Γ", "valence_spin_splitting_meV": 5, "conduction_spin_splitting_meV": 0, "conduction_spin_splitting_coefficient_α_eV_Å": "under 0.05"}, "structure": {"cell": {"a": 6.911, "c": 18.969}, "sites": [["K", "3a", 0, 0, 0], ["Tl", "3a", 0, 0, 0.4815], ["Ag", "3a", 0, 0, 0.2888], ["Ag", "3a", 0, 0, 0.8081], ["Cl", "9b", 0.011, 0.3434, 0.2202], ["Cl", "9b", 0.0157, 0.6075, 0.0599]], "relaxed_in": "r²SCAN+rVV10", "starting_structure": "a calculated one from the Alexandria database"}, "ground_state": {"method": "r²SCAN+rVV10", "program": "dft", "energy_above_hull_meV_per_atom": 33, "magnetic_order": "none"}, "notes_on_the_results": {"notes": ["Without the coupling, neither edge is a threefold level that lies clear of the other bands, so no split-off energy is given.", "Spins at the valence edge: the band's two branches lie 4.8 meV apart. The edge lies 0.041 Å⁻¹ from Γ, where time reversal makes them meet, and 5.2 meV higher than the band there. That is more than the splitting, so the edge has been moved by something else, and no linear coefficient describes it. Close to Γ the band's branches part by 2αk, with α of 0.22 eV Å along [0 0 1] and 0.07 across it, which doesn't count as the edge's.", "Spins at the conduction edge: the band's two branches lie within 1 meV of each other. Near Γ they have no splitting that is linear in k, or one with a coefficient under 0.05 eV Å. The fit gives about 0.019, which is too small to be resolved here."]}, "run_times": {"this_property": ["r²SCAN single point, 2 runs (10 atoms): 13 s (50 k-points) and 32 s (196 k-points) on 4 vCPUs (Intel Xeon).", "r²SCAN single point with band energies (10 atoms, 98 k-points, bands at 90 k-points): 13 s on 16 vCPUs (Intel Xeon).", "r²SCAN single point with band energies, 2 runs (10 atoms, 98 k-points): 18 s (bands at 7 k-points) and 23 s (bands at 11 k-points) on 4 vCPUs (Intel Xeon).", "r²SCAN+SOC single point with band energies (10 atoms, 4×4×4 k-mesh, with a search for the band edges over many further k-points): 35 s on 16 vCPUs (Intel Xeon).", "Together these used 19 vCPU-minutes."]}}